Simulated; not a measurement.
{"formula": "CaMn4P12", "space_group": "Im-3", "property": "plasma frequency and Fermi velocity", "method": {"name": "r²SCAN", "program": "The DFT code and BoltzTraP2 26.3.1", "known_error": "In our tests on 28 metals, its plasma frequencies missed the measured ones by 13% in the median and were mostly too high, most of all in the magnets Fe and FeSn, at 1.7 and 2.6 times the measured."}, "notes": ["BoltzTraP2 interpolated the bands from 117 irreducible k-points. The sums over the Fermi surface are at 300 K, without spin–orbit coupling. The plasma frequency is Drude's, unscreened. All electrons are taken to have one mean free path λ, which isn't calculated. Correlations that make electrons heavier are left out.", "These are the figures of the magnetic order that is given, and can change much with that order.", "The remaining notes are on the crystal's structure and ground state.", "r²SCAN can give a metal moments that are too large, or that the real one lacks, and can choose the wrong order."], "structure": {"cell": {"a": 7.962}, "sites": [["Ca", "2a", 0, 0, 0], ["Mn", "8c", 0.25, 0.25, 0.25], ["P", "24g", 0, 0.1434, 0.3547]], "relaxed_in": "r²SCAN", "starting_structure": "a calculated one from the Alexandria database"}, "values": {"plasma_frequency_eV": 1.84, "rms_fermi_velocity_1e5_m_per_s": 2.63, "resistivity_times_mean_free_path_1e-16_ohm_m2": 41.2, "spin_polarisation_of_current_percent": -67}, "ground_state": {"method": "r²SCAN", "program": "dft", "energy_above_hull_meV_per_atom": 81, "magnetic_order": "ferromagnetic"}, "notes_on_the_results": {"notes": ["The mean plasma frequency is 0.75 eV for the majority spin and 1.68 eV for the minority spin, which add in squares. In these sums the two spins have 0.01 and 0.27 states per eV and atom, with root-mean-square velocities of 6.80 and 2.43 × 10⁵ m/s. With one relaxation time, the current's spin polarisation is 67%, in favour of the minority spin."]}, "run_times": {"this_property": ["r²SCAN single point with band energies, 5 runs (17 atoms, 8×8×8 k-mesh, spin-polarised): from 25 s (bands at 23 k-points) to 53 s (bands at 320 k-points) on 16 vCPUs (Intel Xeon), summing to 3.0 min.", "BoltzTraP2, band interpolation and Boltzmann transport, 3 runs (17 atoms): from 4 s (12 bands, 57 irreducible k-points) to 5 s (11 bands, 23 irreducible k-points) on 4 vCPUs (Intel Xeon), summing to 13 s.", "Together these used 48 vCPU-minutes."]}}